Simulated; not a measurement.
{"formula": "Sr3Pd2Au2Sn4", "space_group": "Immm", "property": "Bader charges", "method": {"name": "r²SCAN, with Bader's analysis of the density", "program": "our DFT code", "known_error": "In our tests on over 100 crystals, our DFT code's and VASP's mean charges of an element differed by 0.01 e in the median, and by about 0.3 e at most, in perchlorates, where our DFT code's match a calculation with all the electrons."}, "notes": ["Sites are numbered by element in the order of the structure's list, and are given only where an element's atoms differ by 0.05 e or more.", "A Bader charge is not an oxidation state: in a salt it's usually smaller, and in an alloy it also counts how the atoms share the space.", "Our own script averages the atoms' charges, and gives any maximum of the density on a bond between two like atoms of a non-metal or metalloid to those atoms.", "Electrons between the atoms, as in an electride, count as an atom's unless the density has a maximum there.", "The values leave out spin–orbit coupling."], "values": {"mean_charges_e": {"Sr": 1.45, "Pd": -0.8, "Au": -1.15, "Sn": -0.12}, "charges_of_unlike_sites_e": {"Sn1": -0.44, "Sn2": 0.21}, "mean_basin_volumes_Å3": {"Sr": 20.6, "Pd": 23.5, "Au": 34.3, "Sn": 28.9}}, "structure": {"cell": {"a": 4.671, "b": 4.743, "c": 26.457}, "sites": [["Sr", "2a", 0, 0, 0], ["Sr", "4j", 0.5, 0, 0.3481], ["Pd", "4i", 0, 0, 0.2498], ["Au", "4j", 0.5, 0, 0.1007], ["Sn", "4i", 0, 0, 0.4469], ["Sn", "4j", 0.5, 0, 0.2032]], "relaxed_in": "r²SCAN", "starting_structure": "a calculated one from the Open Quantum Materials Database"}, "ground_state": {"method": "r²SCAN", "program": "our DFT code", "energy_above_hull_meV_per_atom": 33, "magnetic_order": "none"}, "run_times": {"this_property": ["Our DFT code, r²SCAN single point with Bader charges (11 atoms, 324 k-points): 58 s on 4 vCPUs (Intel Xeon)."]}}